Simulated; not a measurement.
{"formula": "SrYAuSe3", "space_group": "P2_1/m", "property": "Seebeck coefficient against doping and temperature", "of": {"carriers": "electrons"}, "method": {"name": "Boltzmann equation at a constant relaxation time, on HSE06's bands with spin–orbit coupling, as our own script fitted them to its levels and r²SCAN's", "program": "The DFT code and BoltzTraP2 26.3.1", "known_error": "In our tests on 16 doped crystals with gaps under 1 eV in r²SCAN, it missed 66 measured coefficients by 20 μV/K in the median, and nine in ten by under 70. Our checks add no k-points between the lines that a note describes, so a value can occasionally be off by several times what they show, above all where many bands cross near an edge, as in a supercell."}, "notes": ["Each mass is that of one parabolic band with as many electrons and the same conductivity or Seebeck coefficient. Those are of the electrons alone, and count the undoped crystal's own among them.", "While one sign of carrier conducts, the coefficient depends on how the relaxation time changes with energy, and not on its length. The second set of values has scattering in proportion to the density of states, which in doped crystals missed measurements by more, nearly always falling short, and sometimes had the wrong sign.", "The highest power factor is sought among the dopings of 10¹⁷ to 10²¹ per cm³ that give the coefficient the carriers' own sign, and leave the Fermi level within 0.5 eV of the gap.", "Doping only moves the Fermi level in the static crystal's bands, which is crude at 10²¹ per cm³. Phonon drag and polarons are left out, and whether the crystal can be so doped or so heated isn't calculated."], "caution": "Some of these results are doubtful; see the notes after them.", "structure": {"cell": {"a": 8.281, "b": 4.116, "c": 9.317, "beta": 104.65}, "sites": [["Sr", "2e", 0.2045, 0.25, 0.2492], ["Y", "2e", 0.68, 0.25, 0.1683], ["Au", "2e", 0.1074, 0.25, 0.5814], ["Se", "2e", 0.0874, 0.25, 0.8617], ["Se", "2e", 0.566, 0.25, 0.85], ["Se", "2e", 0.7194, 0.25, 0.4808]], "relaxed_in": "r²SCAN+rVV10", "starting_structure": "a calculated one from the Open Quantum Materials Database"}, "values": {"net_doping_per_cm3": [1e+18, 1e+19, 1e+20, 1e+21], "seebeck_coefficient_microvolt_per_K": {"300 K": [-433, -247, -86, null], "600 K": [-524, -327, -140, null], "900 K": [-505, -368, -176, null]}, "seebeck_coefficient_with_scattering_by_density_of_states_microvolt_per_K": {"300 K": [-338, -163, -73, null], "600 K": [-469, -278, -120, null], "900 K": [-501, -333, -153, null]}, "seebeck_coefficient_by_axis_microvolt_per_K": {"best conducting": {"300 K": [-449, -261, -91, null], "600 K": [-533, -336, -145, null], "900 K": [-554, -375, -180, null]}, "second": {"300 K": [-426, -240, -83, null], "600 K": [-518, -322, -136, null], "900 K": [-450, -362, -172, null]}, "third": {"300 K": [-347, -158, -23, null], "600 K": [-438, -243, -80, null], "900 K": [-428, -305, -139, null]}}, "conductivity_over_relaxation_time_1e18_per_ohm_m_s": {"300 K": [0.073, 0.71, 6.2, null], "600 K": [0.064, 0.64, 5.9, null], "900 K": [0.067, 0.59, 5.6, null]}, "conductivity_over_relaxation_time_by_axis_1e18_per_ohm_m_s": {"best conducting": {"300 K": [0.11, 1.1, 10, null], "600 K": [0.1, 1.0, 10, null], "900 K": [0.11, 0.98, 9.6, null]}, "second": {"300 K": [0.1, 0.98, 8.1, null], "600 K": [0.085, 0.84, 7.6, null], "900 K": [0.09, 0.77, 7.2, null]}, "third": {"300 K": [0.01, 0.083, 0.25, null], "600 K": [0.0046, 0.041, 0.22, null], "900 K": [0.0034, 0.028, 0.2, null]}}, "undoped_seebeck_coefficient_microvolt_per_K": {"600 K": -235, "900 K": -188}, "undoped_seebeck_coefficient_with_scattering_by_density_of_states_microvolt_per_K": {"600 K": -551, "900 K": -404}, "undoped_seebeck_coefficient_by_axis_microvolt_per_K": {"best conducting": {"600 K": 74, "900 K": 52}, "second": {"600 K": -709, "900 K": -542}, "third": {"600 K": -164, "900 K": -72}}, "undoped_conductivity_over_relaxation_time_1e18_per_ohm_m_s": {"600 K": 0.00083, "900 K": 0.027}, "undoped_conductivity_over_relaxation_time_by_axis_1e18_per_ohm_m_s": {"best conducting": {"600 K": 0.0015, "900 K": 0.048}, "second": {"600 K": 0.00096, "900 K": 0.033}, "third": {"600 K": 6.2e-05, "900 K": 0.0015}}, "undoped_carriers_of_each_sign_per_cm3": {"600 K": 8300000000000000.0, "900 K": 3e+17}, "fermi_level_above_the_conduction_band_bottom_eV": {"300 K": [-0.06, 0.01, 0.11, null], "600 K": [-0.18, -0.06, 0.1, null], "900 K": [-0.32, -0.14, 0.07, null]}, "conductivity_mass_in_electron_masses": {"300 K": [0.39, 0.4, 0.45, null], "600 K": [0.44, 0.44, 0.47, null], "900 K": [0.47, 0.48, 0.5, null]}, "seebeck_mass_in_electron_masses": {"300 K": [0.63, 0.66, 0.65, null], "600 K": [0.63, 0.63, 0.6, null], "900 K": [0.59, 0.59, 0.56, null]}, "highest_power_factor_over_relaxation_time_1e10_W_per_m_K2_s": {"300 K": 5.8, "600 K": 12, "900 K": 18}, "doping_at_that_power_factor_per_cm3": {"300 K": 4e+19, "600 K": 7e+19, "900 K": 1e+20}, "seebeck_coefficient_at_that_power_factor_microvolt_per_K": {"300 K": -146, "600 K": -164, "900 K": -170}, "gap_of_these_bands_eV": 0.91}, "ground_state": {"method": "r²SCAN+rVV10", "program": "dft", "energy_above_hull_meV_per_atom": 44, "magnetic_order": "none"}, "notes_on_the_results": {"notes": ["The bands are r²SCAN's, corrected by a fit to HSE06's own levels at 36 k-points. Near the edges the fit misses a point that is left out of it by about 2 meV, on average.", "The bands have a gap of 0.91 eV, against a gap of 0.40 eV in r²SCAN with spin–orbit coupling. HSE06 was made self-consistent on a thin k-mesh, which can widen a narrow gap by about 0.05 eV.", "Within 0.3 eV of their bottom, the conduction bands have minima at Γ (one valley).", "The sums count the calculated bands' states within 1.2 eV of the band edges, with BoltzTraP2's limit on the Fermi function's argument (fd._FD_XMAX) set to 60. For the second set, our script finds the mean squared velocity at each energy in bins of 0.005 meV, on up to eight randomly shifted k-meshes.", "BoltzTraP2 interpolated the bands from 768 k-points that symmetry leaves distinct, and misses further points near the edges by about 1 meV. The crystal's lattice planes lie up to 9.0 Å apart, so each k-point near a band edge was put on a line of 16 across the zone, at right angles to those planes. As a check, the sums were repeated with lines of half as many, and with a Fourier series that is smoother from one line to the next, each time with other random shifts. That changes the given tables of Seebeck coefficients and conductivities by 1% or less, with a coefficient's size taken as at least 86 μV/K and at most 500.", "The undoped crystal's own electrons and holes change the coefficient by 10 μV/K or more up to 10¹⁸ per cm³ at 900 K, and the second set's often at heavier doping and lower temperature too. Those values hang on the gap, and on giving electrons and holes the same relaxation time.", "The undoped values hang on the gap, and the coefficient above all on the assumption that electrons and holes have the same relaxation time. At 600 K they hold only for a perfect crystal, since a real one's defects can outnumber so few carriers. At 300 K so few carriers cross the gap that they aren't given.", "A null Seebeck coefficient at one doping is where the Fermi level would lie over 0.5 eV beyond the gap, which wasn't calculated.", "The values without an axis are for grains of all orientations side by side. In so low a symmetry the axes are the conductivity's principal ones, which are found anew at each doping and temperature. It can conduct under 5% as well along the third as it does at best, so the coefficient there is of little use, and a few carriers of the other sign can set it.", "The remaining notes are on the crystal's structure and ground state.", "In r²SCAN+rVV10, a gap as narrow as this crystal's is often half the real one, or less."]}, "run_times": {"this_property": ["r²SCAN single point, 2 runs (12 atoms): 13 s (36 k-points) and 24 s (120 k-points) on 4 vCPUs (AMD EPYC).", "r²SCAN single point with band energies (12 atoms, 80 k-points, bands at 141 k-points): 21 s on 16 vCPUs (AMD EPYC).", "r²SCAN single point with band energies (12 atoms, 80 k-points, bands at 5 k-points): 22 s on 4 vCPUs (AMD EPYC).", "r²SCAN+SOC single point with band energies, 7 runs (12 atoms, 72 k-points): from 32 s (bands at 47 k-points) to 71 s (bands at 71 k-points) on 16 vCPUs, summing to 5.7 min.", "Gaussian-process model of a hybrid's correction to the bands, 3 runs: 1 s each on 4 vCPUs (AMD EPYC), summing to 3 s.", "HSE06+SOC single point with band energies, 3 runs (12 atoms, 12 k-points, light settings): from 73 s (bands at 9 k-points) to 2.6 min (bands at 12 k-points) on 32 vCPUs (Intel Xeon), summing to 6.0 min.", "r²SCAN+SOC single point with band energies, 6 runs (12 atoms, 72 k-points): from 1.7 min (bands at 83 k-points) to 2.6 min (bands at 84 k-points) on 16 vCPUs (Intel Xeon), summing to 12 min.", "BoltzTraP2, band interpolation and Boltzmann transport, 3 runs (12 atoms, 7 bands): from 6 s (397 irreducible k-points) to 12 s (768 irreducible k-points) on 4 vCPUs (AMD EPYC), summing to 25 s.", "BoltzTraP2, band interpolation and search for valleys (12 atoms, 7 bands, 273 irreducible k-points): 2 s on 4 vCPUs (AMD EPYC).", "Together these used 8.1 vCPU-hours."]}}